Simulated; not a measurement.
{"reaction": "Nb(NEtMe)5 → NbH(NEtMe)4 + MeN=CHMe", "what": "β-Hydride elimination from NEtMe in pentakis(ethylmethylamido)niobium, in the gas", "ligands": {"NEtMe": "ethylmethylamido"}, "about": "Each species is calculated as one uncharged molecule in vacuum, in its lowest form found, whatever its form in a real solid, liquid or vapour. Molecules are chosen to fill series, and some have never been made.", "series": ["β-Hydride elimination from NEtMe in M(NEtMe)5, in the gas", "β-Hydride elimination from X in NbX5, in the gas"], "method": {"program": "The DFT code, in Gaussian basis sets, with all electrons and scalar relativity (X2C).", "structures": "Shapes, conformers and spins were searched with the learned potential OrbMol-v2. The lowest few of each spin were then relaxed in PBE0-D3(BJ), which also gave the harmonic vibrations. That used x2c-TZVPPall on C and H, and the energies' basis on other atoms.", "energies": "Single points on those structures, each with a search for lower electronic states, in x2c-TZVPPall (quadruple zeta from K on) with added diffuse functions, and with no counterpoise correction. Open shells are unrestricted, and so is a singlet where that lowers it. Each species has the spin that is lowest in ωB97M-V, which is the main method. ωB97M(2) is a double hybrid.", "thermal_terms": "An ideal gas at 1 bar, of rigid rotors with PBE0-D3(BJ)'s unscaled harmonic vibrations. The entropy of modes under about 100 cm⁻¹ is damped by Grimme's formula. Only one conformer counts, so entropies and free energies of floppy molecules are rough. All the methods share these terms, and the spin–orbit shift.", "charges_and_bond_orders": "Intrinsic charges and spin populations come from the DFT code's own form of intrinsic atomic orbitals, and bond orders are Wiberg–Mayer indices in similar orbitals.", "spin_orbit_coupling": "Its shift is that of self-consistent two-component PBE0, in a triple-zeta basis with spin–orbit core potentials on heavy atoms. A light degenerate radical has its first-order lowering instead, and a free F, Cl or Br atom has its hydride's shift plus that lowering (an atom's from the DFT code's built-in PBE atom)."}, "check_against_measurements": "This kind of step is unchecked, as the check had no such case. On 16 measured enthalpies of reductive elimination (of H2, CH4, SiH4 or a halogen, mostly from groups 13 and 14), ωB97M-V is off by a mean of 11 kJ/mol (3.7%), and passes the marks that were set beforehand.", "check_of_the_search": "Of 139 random reactions that were searched again, with 2.5 times the effort and other random starts, 0 of 263 species and 2 of 32 saddles came out over 4 kJ/mol lower. The largest fall in a barrier was 41 kJ/mol (13%). The reaction enthalpies moved by a mean of 0.1 kJ/mol (0.04%). That leaves out 1 whose repeat hadn't ended.", "products_less_reactants": {"enthalpy_at_298_K_kJ_per_mol": {"ωB97M-V": 124.1, "PBE0-D3(BJ)": 126.7, "r²SCAN-D4": 130.5, "ωB97M(2)": 135.5}, "agreement": "The 4 values agree on its sign. They span 11 kJ/mol, or 9% of ωB97M-V's.", "its_parts_kJ_per_mol": {"ωB97M-V electronic energy": 141.7, "spin–orbit shift": 0.0, "PBE0-D3(BJ) zero-point energy": -20.5, "heating to 298 K": 2.9}, "PBE0-D3(BJ)_entropy_at_298_K_J_per_mol_K": 211, "ωB97M-V_Gibbs_energy_at_1_bar_kJ_per_mol": {"298 K": 61, "500 K": 18, "700 K": -23}, "D3(BJ)_dispersion's_part_of_PBE0's_value_kJ_per_mol": 38.3}, "barrier": {"path": "One step, in the reactant's spin, in which a hydrogen moves from the ligand's β carbon to the centre, through a four-membered ring. No other mechanism was searched, and one may be faster.", "search": "It's the lowest found in 48 tries with the learned potential OrbMol-v2, refined in PBE0-D3(BJ). It was followed downhill to both sides in PBE0-D3(BJ) too.", "check_against_measurements": "This reaction counts as unchecked, as the check had too few cases like it. A check on 9 measured activation energies (of β-hydride elimination from alkyls of B, Al and Ga, and of the decay of SiH4, Si2H6 and GeH4) missed its marks, as only 5 gave a saddle in PBE0. With ωB97M-V added for such saddles, 9 of the same cases give one, and ωB97M-V is off by a mean of 10 kJ/mol (6.3%), and most on Si2H6, whose saddle lies under its products. Its changes between like molecules are 83% off, and too few are clear for a verdict.", "from_the_separate_reactants_to_the_saddle_without_tunnelling": {"enthalpy_at_298_K_kJ_per_mol": {"ωB97M-V": 136.3, "PBE0-D3(BJ)": 142.7, "r²SCAN-D4": 135.2, "ωB97M(2)": 139.0}, "agreement": "The 4 values agree on its sign. They span 7 kJ/mol, or 5% of ωB97M-V's.", "its_parts_kJ_per_mol": {"ωB97M-V electronic energy": 150.5, "spin–orbit shift": 0.0, "PBE0-D3(BJ) zero-point energy": -13.5, "heating to 298 K": -0.7}, "PBE0-D3(BJ)_entropy_at_298_K_J_per_mol_K": -4, "ωB97M-V_Gibbs_energy_at_1_bar_kJ_per_mol": {"298 K": 138, "500 K": 138, "700 K": 138}, "D3(BJ)_dispersion's_part_of_PBE0's_value_kJ_per_mol": -0.8}, "saddle_in_PBE0-D3(BJ)": {"imaginary_wavenumber_cm⁻¹": 224, "breaking": [{"bond": "C–H", "length_Å": 1.869, "order": 0.19}, {"bond": "Nb–N", "length_Å": 2.467, "order": 0.27}], "forming": [{"bond": "Nb–H", "length_Å": 1.844, "order": 0.56}], "moving_hydrogen's_intrinsic_charge_e": -0.23, "centre's_intrinsic_charge_e": 1.38, "atoms_Å": "Nb 0.000 0.000 0.000; C 3.431 1.489 -1.279; C 3.006 0.247 -0.511; N 1.917 0.509 0.414; C 2.390 0.882 1.719; H 2.602 1.848 -1.893; H 4.277 1.273 -1.936; H 3.726 2.294 -0.603; H 3.868 -0.156 0.039; H 2.710 -0.530 -1.217; H 2.865 0.040 2.249; H 1.567 1.237 2.338; H 3.141 1.683 1.660; C -1.495 1.992 2.997; C -1.793 2.038 1.506; N -0.619 1.782 0.687; C 0.143 3.001 0.506; H -0.716 2.706 3.275; H -1.153 0.994 3.275; H -2.388 2.230 3.580; H -2.209 3.021 1.245; H -2.559 1.299 1.280; H 0.385 3.480 1.463; H -0.431 3.731 -0.082; H 1.075 2.797 -0.015; C -0.135 -1.170 -4.159; C 0.771 -0.660 -3.046; N 0.108 0.119 -2.025; C -0.479 1.319 -2.595; H -0.967 -1.751 -3.756; H 0.432 -1.814 -4.835; H -0.555 -0.358 -4.755; H 1.561 -0.042 -3.504; H 1.270 -1.499 -2.564; H -0.806 2.008 -1.817; H -1.353 1.098 -3.222; H 0.250 1.848 -3.226; C 0.833 -3.464 1.698; C 1.227 -2.368 0.763; N 0.865 -2.260 -0.478; C -0.100 -3.222 -0.974; H 1.050 -3.186 2.728; H 1.421 -4.356 1.455; H -0.220 -3.727 1.610; H 0.294 -0.953 1.550; H 2.087 -1.777 1.059; H 0.306 -4.238 -0.925; H -0.318 -3.001 -2.016; H -1.045 -3.201 -0.425; C -3.319 -1.580 -1.412; C -2.846 -0.454 -0.506; N -1.797 -0.825 0.434; C -2.324 -1.561 1.550; H -3.681 -2.435 -0.839; H -4.137 -1.236 -2.048; H -2.506 -1.918 -2.054; H -3.708 -0.056 0.051; H -2.496 0.372 -1.135; H -2.772 -2.519 1.247; H -3.116 -0.995 2.064; H -1.536 -1.767 2.270"}}, "rates": {"method": "Transition-state theory for this one path, with no tunnelling or recrossing. It's capped where the step or its reverse would outrun the collisions of hard spheres 5 Å across. It's the forward rate alone, in the high-pressure limit, so a small molecule at a reactor's pressure can be far slower, and a surface far faster. The rates aren't checked against measurements, and an error of 10 kJ/mol changes one 8-fold at 300 °C. The methods share their entropies, whose error can be tenfold too, and isn't in the spread.", "200 °C": {"log10_of_the_rate_per_s": {"ωB97M-V": -2.2, "PBE0-D3(BJ)": -2.9, "r²SCAN-D4": -2.1, "ωB97M(2)": -2.5}, "spread_across_methods_in_powers_of_ten": 0.8, "in_ωB97M-V": {"set_by": "the saddle", "ΔH_kJ_per_mol": 136, "log10_of_the_prefactor_of_exp(−ΔH/RT)_per_s": 12.8}}, "300 °C": {"log10_of_the_rate_per_s": {"ωB97M-V": 0.5, "PBE0-D3(BJ)": -0.1, "r²SCAN-D4": 0.6, "ωB97M(2)": 0.2}, "spread_across_methods_in_powers_of_ten": 0.7, "in_ωB97M-V": {"set_by": "the saddle", "ΔH_kJ_per_mol": 136, "log10_of_the_prefactor_of_exp(−ΔH/RT)_per_s": 12.9}}, "400 °C": {"log10_of_the_rate_per_s": {"ωB97M-V": 2.4, "PBE0-D3(BJ)": 1.9, "r²SCAN-D4": 2.5, "ωB97M(2)": 2.2}, "spread_across_methods_in_powers_of_ten": 0.6, "in_ωB97M-V": {"set_by": "the saddle", "ΔH_kJ_per_mol": 136, "log10_of_the_prefactor_of_exp(−ΔH/RT)_per_s": 12.9}}}, "species": [{"species": "Nb(NEtMe)5", "name": "pentakis(ethylmethylamido)niobium", "formula": "C15H40N5Nb", "spin": "singlet", "starts_relaxed": {"by the learned potential": 60, "by DFT, until clearly higher": 3}, "in_PBE0-D3(BJ)": {"bonds_to_the_centre": [{"ligand": "NEtMe", "count": 2, "distances_Å": {"Nb–N": 2.043}, "bond_order": 0.92, "relaxed_force_constant_N_per_m": 247, "ligand's_intrinsic_charge_e": -0.31}, {"ligand": "NEtMe", "count": 2, "distances_Å": {"Nb–N": 2.032}, "bond_order": 0.89, "relaxed_force_constant_N_per_m": 253, "ligand's_intrinsic_charge_e": -0.31}, {"ligand": "NEtMe", "count": 1, "distances_Å": {"Nb–N": 1.98}, "bond_order": 1.0, "relaxed_force_constant_N_per_m": 322, "ligand's_intrinsic_charge_e": -0.25}], "angles_degrees": {"N–Nb–N": [85, 86, 103, 105, 107, 146, 152]}, "centre's_charge_e": {"intrinsic": 1.48, "Bader": 2.51}, "dipole_moment_D": 0.68, "highest_filled_level_eV": -5.42, "orbital_gap_eV": 4.76, "zero_point_energy_kJ_per_mol": 1452.6, "entropy_at_298_K_J_per_mol_K": 783, "strongest_harmonic_infrared_bands_[cm⁻¹,km/mol]": [[1020, 449], [2964, 273], [2976, 437], [2997, 277], [3113, 172]], "atoms_Å": "Nb 0.000 0.000 0.000; C 1.824 3.219 -1.197; C 2.340 1.790 -1.102; N 1.763 1.031 -0.009; C 2.495 1.283 1.214; H 0.750 3.222 -1.397; H 2.320 3.760 -2.007; H 1.998 3.775 -0.273; H 3.433 1.811 -0.989; H 2.129 1.282 -2.041; H 3.523 0.903 1.126; H 2.022 0.789 2.061; H 2.570 2.352 1.455; C -0.274 -0.103 3.885; C -1.173 0.338 2.740; N -0.451 1.034 1.690; C -0.316 2.438 1.963; H 0.254 0.745 4.327; H 0.471 -0.814 3.524; H -0.855 -0.584 4.675; H -1.976 0.979 3.135; H -1.674 -0.539 2.318; H 0.184 2.629 2.923; H -1.294 2.941 2.010; H 0.268 2.924 1.182; C 0.777 -2.336 -3.028; C 1.303 -1.006 -2.512; N 0.252 -0.140 -2.011; C -0.357 0.633 -3.059; H 0.298 -2.890 -2.219; H 1.587 -2.949 -3.432; H 0.042 -2.190 -3.822; H 1.860 -0.499 -3.315; H 2.031 -1.187 -1.715; H -1.175 1.234 -2.664; H -0.763 0.000 -3.859; H 0.363 1.319 -3.532; C 2.270 -3.433 0.390; C 1.691 -2.243 1.140; N 0.383 -1.821 0.677; C -0.653 -2.803 0.902; H 3.268 -3.662 0.768; H 2.349 -3.222 -0.677; H 1.659 -4.329 0.513; H 1.633 -2.491 2.212; H 2.378 -1.400 1.052; H -0.492 -3.717 0.320; H -1.626 -2.401 0.624; H -0.696 -3.088 1.963; C -3.040 2.303 -0.811; C -2.961 1.065 0.071; N -2.004 0.077 -0.386; C -2.604 -0.781 -1.386; H -3.287 2.049 -1.844; H -3.806 2.992 -0.447; H -2.083 2.830 -0.811; H -3.957 0.602 0.127; H -2.700 1.374 1.081; H -3.026 -0.224 -2.233; H -3.427 -1.360 -0.943; H -1.875 -1.483 -1.787"}}, {"species": "NbH(NEtMe)4", "name": "tetrakis(ethylmethylamido)hydridoniobium", "formula": "C12H33N4Nb", "spin": "singlet", "starts_relaxed": {"by the learned potential": 48, "by DFT, until clearly higher": 2}, "in_PBE0-D3(BJ)": {"bonds_to_the_centre": [{"ligand": "H", "count": 1, "distances_Å": {"Nb–H": 1.737}, "bond_order": 0.81, "relaxed_force_constant_N_per_m": 180, "ligand's_intrinsic_charge_e": -0.21}, {"ligand": "NEtMe", "count": 2, "distances_Å": {"Nb–N": 1.988}, "bond_order": 0.96, "relaxed_force_constant_N_per_m": 306, "ligand's_intrinsic_charge_e": -0.28}, {"ligand": "NEtMe", "count": 2, "distances_Å": {"Nb–N": 2.011}, "bond_order": 0.96, "relaxed_force_constant_N_per_m": 282, "ligand's_intrinsic_charge_e": -0.28}], "angles_degrees": {"H–Nb–N": [71, 116, 129], "N–Nb–N": [98, 99, 100, 104, 114, 142]}, "centre's_charge_e": {"intrinsic": 1.31, "Bader": 2.37}, "dipole_moment_D": 1.55, "highest_filled_level_eV": -5.61, "orbital_gap_eV": 5.2, "zero_point_energy_kJ_per_mol": 1179.3, "entropy_at_298_K_J_per_mol_K": 700, "strongest_harmonic_infrared_bands_[cm⁻¹,km/mol]": [[1026, 174], [1830, 224], [2960, 217], [2975, 394], [2981, 189]], "atoms_Å": "Nb 0.000 0.000 0.000; H 0.774 1.038 -1.159; C -0.109 -3.605 -1.549; C -0.796 -2.841 -0.429; N -1.119 -1.465 -0.744; C -2.175 -1.333 -1.720; H 0.811 -3.096 -1.841; H 0.142 -4.617 -1.224; H -0.746 -3.688 -2.430; H -0.151 -2.864 0.456; H -1.718 -3.365 -0.134; H -2.427 -0.283 -1.860; H -1.896 -1.738 -2.700; H -3.078 -1.866 -1.390; C 3.045 -1.238 -2.387; C 2.933 -0.280 -1.210; N 1.891 -0.628 -0.269; C 2.317 -1.694 0.618; H 3.242 -2.262 -2.062; H 2.117 -1.235 -2.962; H 3.861 -0.939 -3.051; H 3.899 -0.246 -0.683; H 2.738 0.723 -1.586; H 3.257 -1.428 1.122; H 1.579 -1.876 1.401; H 2.482 -2.644 0.094; C -2.512 2.410 1.548; C -2.424 1.430 0.389; N -1.206 1.532 -0.402; C -1.154 2.730 -1.193; H -2.501 3.445 1.204; H -3.436 2.256 2.108; H -1.670 2.264 2.225; H -2.512 0.410 0.785; H -3.293 1.555 -0.275; H -0.260 2.722 -1.812; H -1.135 3.640 -0.578; H -2.031 2.806 -1.852; C 1.592 1.986 2.056; C 0.806 0.956 2.843; N 0.027 0.082 2.002; C -0.816 -0.802 2.764; H 2.295 1.505 1.374; H 0.924 2.616 1.464; H 2.156 2.631 2.731; H 0.140 1.470 3.555; H 1.497 0.360 3.462; H -1.534 -0.245 3.385; H -1.391 -1.461 2.109; H -0.230 -1.441 3.443"}}, {"species": "MeN=CHMe", "name": "N-methylethanimine", "formula": "C3H7N", "smiles": "CC=NC", "spin": "singlet"}], "run_times": ["search over shapes, conformers and spins, with the learned potential OrbMol-v2, 3 runs (11 to 61 atoms): 27 to 1,689 s each on 4 vCPUs (AMD EPYC).", "PBE0-D3(BJ) relaxations and vibrations, in the DFT code, 2 runs (50 to 61 atoms): 713 to 2,356 s each on 32 vCPUs (AMD EPYC, Intel Xeon).", "single points in four functionals, with PBE0's charges and bond orders, in the DFT code, 3 runs (50 to 61 atoms): 304 to 808 s each on 32 vCPUs (AMD EPYC, Intel Xeon).", "PBE0-D3(BJ) relaxations and vibrations, in the DFT code (11 atoms): 15 s on 4 vCPUs (AMD EPYC).", "single points in four functionals, with PBE0's charges and bond orders, in the DFT code (11 atoms): 34 s on 4 vCPUs (AMD EPYC).", "PBE0 single points without and with spin–orbit coupling, in the DFT code, 2 runs (61 atoms): 65 to 167 s each on 32 vCPUs (AMD EPYC, Intel Xeon).", "PBE0 single points without and with spin–orbit coupling, in the DFT code (50 atoms): 40 s on 16 vCPUs (AMD EPYC).", "PBE0 single points without and with spin–orbit coupling, in the DFT code (11 atoms): 4 s on 4 vCPUs (AMD EPYC).", "search for the saddle point, with the learned potential OrbMol-v2 (61 atoms): 6,138 s on 4 vCPUs (AMD EPYC).", "PBE0-D3(BJ) saddle search and vibrations, in the DFT code (61 atoms): 2,219 s on 32 vCPUs (AMD EPYC)."]}